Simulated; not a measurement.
{"step": "HF* + O* → OH* + F*", "face": "Rh(111)", "about": "Part of a network of reactions for the thermal atomic layer deposition of Rh on itself. The slab was cut from the crystal at rev-vdW-DF2's lattice (a = 3.811 Å), and is 6.6 Å thick, with its lowest 50% of atoms held. In rev-vdW-DF2's tests of this slab with Cl, CO and an adatom, a finer k-mesh than the energies' moved an energy of adsorption by up to 0.01 eV (0.6%), a wider cell (where the site was the same) by 0.04 eV (2.1%), and more held layers by 0.06 eV (3.0%), where the percentages are of those energies' mean size. The clean slab has no moment in rev-vdW-DF2, but r²SCAN+rVV10 has a magnetic state that is 3 meV an atom lower, which isn't used.", "method": "Plane-wave PAW DFT in our DFT code. rev-vdW-DF2 made the structures and vibrations, from starts that learned potentials proposed, and r²SCAN+rVV10, optB88-vdW and RPBE are single points on those structures. optB88-vdW is close kin to rev-vdW-DF2, so their agreement shows little, and RPBE has no dispersion, so it binds large fragments too weakly. A star marks what is adsorbed. Each fragment is alone in its cell on a clean face, where a film that grows is crowded and rough. Energies are electronic, with no zero-point energy unless they say so. The slab is Rh64, with its lowest 32 atoms held, in a cell of 1.01 nm² by 22.5 Å, with a dipole correction. Its k-mesh is 2×2 shifted for structures and 3×3 shifted for energies, which are extrapolated from a Gaussian smearing of 0.2 eV. Each energy had a search for lower electronic states. rev-vdW-DF2's also tested for a magnet, and the other methods have spin only where it found one. Wavenumbers are with the slab held still, so by the reduced mass the stretch of a bond to one of its atoms is too low, by up to about half where that atom is much the lighter. Reactants and products are each at their lowest found, and apart, from runs that aren't among those timed here. Atoms count as bonded within 1.22 times the sum of their covalent radii plus 0.1 Å, and hollows of different stacking aren't told apart.", "search": "The learned potential PET-MAD began 18 scans and 40 guesses with the bonds half made, and refined the lowest, which it also tried at 24 other places. Another learned potential climbed from 32 copies of the lowest tops. DFT tried 1 of the lowest paths, and a lower one may exist. Moves between sites and conformers are taken to be faster than the step. One calculator jumped between all these structures, which is the likely cause of any warning on its trajectory's energy.", "known_errors": ["Against 15 barriers of small molecules on Ru, Rh, Ir and NiAl, derived from measurements (three are those of functionals that match molecular beams, one of them RPBE), the mean absolute error was 0.41 eV (46% of the mean size) in rev-vdW-DF2, 0.50 (55%) in r²SCAN+rVV10, 0.35 (39%) in optB88-vdW and 0.16 (18%) in RPBE. On average rev-vdW-DF2 put the 7 from the gas 0.56 eV (77%) too low, the 5 splittings on the surface 0.29 eV (31%) too low and the 3 recombinations 0.28 eV (22%) too high. In rev-vdW-DF2, 29 differences between them of over 0.2 eV (0.87 on average) were 58% off, and 86% had the right sign. So rev-vdW-DF2 missed our pass mark (0.2 eV and 25%, with differences under 50% off and 85% right in sign). RPBE met it. Trends between faces are barely tested. No measured case had a halogen, a precursor or a large ligand, or was on Mo or a silicide.", "A random 162 steps were searched again on PET-MAD alone, about three times as hard and from another seed. In rev-vdW-DF2 its top was over 0.1 eV lower (about 14% of a typical barrier) in 24, and that much higher in 11. Only 10 of the lower ones were converged saddles that lead to the products, and those were at most 0.5 eV lower.", "As a test of the program alone, VASP made r²SCAN+rVV10 single points on the same structures for 1099 steps of smaller fragments without spin. Its barriers differed from our DFT code's by a mean 0.004 eV (0.6% of their mean size), and by at most 0.03."], "outcome": "The top is a saddle that was converged on DFT's forces, with a negative curvature along its mode. DFT relaxations from its two sides gave the structures before and after it. Those could stop at 0.05 eV/Å, so either may be a shelf and no true minimum.", "top_above_the_reactants_eV": {"rev-vdW-DF2": 0.05, "r²SCAN+rVV10": -0.06, "optB88-vdW": 0.05, "RPBE": 0.32, "range": "0.38 eV, 317% of their mean size (0.11 eV without RPBE)"}, "reaction_energy_eV": {"rev-vdW-DF2": 0.08, "r²SCAN+rVV10": -0.18, "optB88-vdW": 0.05, "RPBE": 0.43, "range": "0.61 eV, 330% of their mean size (0.26 eV without RPBE)", "signs": "differ"}, "rates": {"about": "By transition-state theory, at kT/h over the highest in free energy of the top and the two sides, with no tunnelling, diffusion or count of equivalent paths. Where two fragments meet, a constant is per site, and is to be multiplied by both coverages. The adsorbate's atoms vibrate harmonically on a rigid slab, with imaginary modes and those under 50 cm⁻¹ raised to that, which understates the entropy of what is loosely bound.", "°C": [200, 300, 400], "forward": {"rev-vdW-DF2_zero_point_change_to_the_top_eV": -0.05, "rev-vdW-DF2_prefactor_over_the_top_at_300_°C_per_s": "1.0e+11", "log10_rate_constant_per_s": {"rev-vdW-DF2": [10.5, 10.8, 10.9], "r²SCAN+rVV10": [12.3, 12.0, 11.8], "optB88-vdW": [10.7, 10.9, 10.9], "RPBE": [6.8, 7.7, 8.3], "range": [5.5, 4.3, 3.5], "range_without_RPBE": [1.8, 1.2, 0.9]}}, "backward": {"rev-vdW-DF2_zero_point_change_to_the_top_eV": -0.09, "rev-vdW-DF2_prefactor_over_the_top_at_300_°C_per_s": "2.0e+12", "log10_rate_constant_per_s": {"rev-vdW-DF2": [13.0, 13.1, 13.1], "r²SCAN+rVV10": [12.1, 12.1, 12.1], "optB88-vdW": [13.0, 13.1, 13.0], "RPBE": [13.0, 13.1, 13.1], "range": [0.9, 1.0, 1.0], "range_without_RPBE": [0.9, 1.0, 1.0]}}}, "in_rev-vdW-DF2": {"apart": {"HF*": "no bond to the slab", "O*": "O to 3 Rh", "F*": "F to 3 Rh", "OH*": "O to 3 Rh"}, "along_the_path": {"before": {"eV_against_the_top_on_the_structures_mesh": -0.21, "parting_F1–H2_Å": 0.96, "forming_H2–O3_Å": 1.77, "bonded": "O to 3 Rh"}, "top": {"eV_against_the_top_on_the_structures_mesh": 0.0, "parting_F1–H2_Å": 1.19, "forming_H2–O3_Å": 1.21, "bonded": "F to 1 Rh; O to 3 Rh"}, "after": {"eV_against_the_top_on_the_structures_mesh": -0.14, "parting_F1–H2_Å": 1.6, "forming_H2–O3_Å": 1.01, "bonded": "F to 1 Rh; O to 2 Rh"}}, "at_the_top": {"bonds_to_the_slab_Å": {"F1–Rh(s)": [2.17], "O3–Rh(s)": [2.05, 2.05, 2.35]}, "own_bonds_Å": {"F1–H2": 1.19, "H2–O3": 1.21}, "bader_charge_e": -0.94, "bader_charges_e": {"F1": -0.67, "H2": 0.65, "O3": -0.92}, "work_function_eV": {"clean": 5.43, "with_it": 5.73}, "d_band_centre_of_the_bonded_atoms_when_clean_eV": -1.77, "largest_move_of_a_slab_atom_Å": 0.08, "wavenumbers_cm-1": "682i 108 144 305 366 499 612 1132 1334", "structure_Å": "F1 0.00 0.00 2.16; H2 -1.02 0.59 1.99; O3 -1.95 1.13 1.45; Rh(s) 0.51 -0.29 0.07; Rh(s) -0.86 2.09 0.01; Rh(s) -2.24 -0.29 0.01; Rh(s) -3.58 2.07 0.05"}}, "notes": ["In r²SCAN+rVV10, RPBE the top lies below the reactants or the products, so the barrier is only the rise to the higher of those."], "notes_on_the_results": {"doubts": ["The minimum just before the top, with the reactants side by side, lies 0.15 eV below them apart, so the barrier from there is that much higher."]}, "run_times": ["a search for a fragment's poses with the learned potential PET-MAD (66 atoms): 95 s on 16 vCPUs (AMD EPYC).", "a search for a step's saddles with the learned potential PET-MAD (67 atoms): 672 s on 16 vCPUs (AMD EPYC).", "rev-vdW-DF2 search for a saddle and its ends in our DFT code, with the learned potential PET-MAD choosing the steps (67 atoms): 232 s on 16 vCPUs (AMD EPYC).", "rev-vdW-DF2 relaxation of a slab in our DFT code (64 atoms): 27 s on 16 vCPUs (AMD EPYC).", "rev-vdW-DF2 single point on a slab in our DFT code, with a search for lower electronic states, 3 runs (64 to 67 atoms): 21 to 358 s each on 16 vCPUs (AMD EPYC).", "r²SCAN+rVV10 single point on a slab in our DFT code, with a search for lower electronic states, 2 runs (64 to 67 atoms): 103 to 198 s each on 16 vCPUs (AMD EPYC).", "optB88-vdW single point on a slab in our DFT code, with a search for lower electronic states, 2 runs (64 to 67 atoms): 43 to 56 s each on 16 vCPUs (AMD EPYC).", "RPBE single point on a slab in our DFT code, with a search for lower electronic states, 2 runs (64 to 67 atoms): 26 to 56 s each on 16 vCPUs (AMD EPYC).", "searches for saddles and their ends with a learned potential, and not DFT (67 atoms): 14 s on one shared H100.", "rev-vdW-DF2 force constants of an adsorbate by finite differences in our DFT code (67 atoms): 357 s on 16 vCPUs (AMD EPYC)."]}